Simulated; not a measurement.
{"formula": "Sc5Mg2Hf", "space_group": "I4/mmm", "property": "optical response and colour of a metal", "method": {"name": "r²SCAN", "program": "dft", "known_error": "In our tests on 21 metals, its reflectance near 633 nm missed the measured one by 4 percentage points in the median, but by 19 to 28 in copper, TiN and AuAl₂, and in an earlier test by 38 in VN."}, "notes": ["The spectrum is that of independent particles, without local fields or spin–orbit coupling. The free electrons' damping isn't calculated, but taken as 0.1 eV. The transitions between bands are smeared by 0.1 eV, and their lifetimes, which would smooth peaks and dips, are left out.", "A reflectance is a flat surface's at normal incidence, and the colour is that of its mirror reflection in daylight. They and ε are means over polarisations. The film is free-standing and has that mean ε, and the sunlight is AM1.5G. The sphere is far smaller than the wavelength, and a value for a range is a mean over photon energy. The dip is the lowest clear local minimum from 390 to 750 nm, and its place is only rough.", "The lowest plasmon is taken as the first energy at which ε₁ rises through zero with an ε₂ under 2, or under 5 if that zero is sharp. The strongest peak of energy loss can lie far higher. Over 8 eV ε₁ often grazes zero, so the plasmon can be many eV wide, and another zero could have counted. Its energy hasn't been tested against measurement."], "values": {"unscreened_plasma_energy_of_free_electrons_eV": 2.61, "least_unscreened_plasma_energy_over_polarisations_eV": 1.87, "polarisation_of_plasmon_and_onset": "across c", "lowest_plasmon_eV": 13.07, "interband_onset_eV": null, "reflectance_percent": {"450 nm": 52, "550 nm": 57, "633 nm": 57, "650 nm": 56}, "permittivity_at_633_nm": {"ε1": -2.9, "ε2": 21}, "dip_in_reflectance": {"wavelength_nm": 740, "reflectance_percent": 52}, "interband_ε2": {"0.5 eV": 68, "0.75 eV": 53, "1 eV": 38, "1.25 eV": 26, "1.5 eV": 16, "2 eV": 20, "3 eV": 9.9, "5 eV": 4.7}, "plasmonic_quality_−ε1/ε2_at_633_nm": 0.14, "colour_CIELAB": {"L*": 80, "a*": -1, "b*": 5, "C*": 5}, "sunlight_absorbed_by_an_opaque_piece_percent": 40, "daylight_through_a_10_nm_film_percent": 27, "width_of_hyperbolic_range_eV": 0.0, "absorption_of_a_small_sphere_in_water_um2_per_um3": {"400 to 700 nm": 20, "700 to 1350 nm": 6.5}, "mean_interband_ε2_from_800_to_2500_nm": 38}, "structure": {"cell": {"a": 4.643, "c": 17.668}, "sites": [["Sc", "2a", 0, 0, 0], ["Sc", "8g", 0, 0.5, 0.1226], ["Mg", "4e", 0, 0, 0.2499], ["Hf", "2b", 0, 0, 0.5]], "relaxed_in": "r²SCAN", "starting_structure": "a calculated one from the Alexandria database"}, "ground_state": {"method": "r²SCAN", "program": "dft", "energy_above_hull_meV_per_atom": 22, "magnetic_order": "none"}, "notes_on_the_results": {"notes": ["The free electrons' plasma energy is 2.61 eV (2.9 across c and 1.9 along c). The plasmon is given for light polarised across c, where the crystal conducts best. That polarisation's ε₁ first rises through zero at 1.71 eV, but with an ε₂ of 16 that is too damped to count as a plasmon. The lowest zero that is sharp, or has little loss, is the plasmon at 13.07 eV.", "Up to 8 eV, the mean ε₂ of the transitions between bands has local peaks of 21 at 1.9 eV and 6.3 at 6.4 eV. For light polarised across c, the ε₂ of the transitions between bands is already over 1 at 0.3 eV, the lowest energy that is looked at, so no onset is given. A clear window, in which it stays under 1 just above the plasmon, is looked for only where the plasmon lies under 5 eV.", "At 633 nm, depending on the polarisation, it reflects 56% across c and 60% along c, a contrast of 5 points by the unrounded values.", "The absorption of a small sphere of it in water has no strong, clear peak between 0.5 and 5 eV, but rises to 91 μm² per μm³ by 5 eV. The sphere's plasmon needs ε₁ near −3.5 and a small ε₂.", "From 0.3 eV, the lowest energy that is looked at, to 0.83 eV, ε₁ is negative for one polarisation and positive for another, and that is the widest of several such stretches. But to count as hyperbolic it has to be larger in size than ε₂ in both, and no such range is 0.05 eV wide. Within that stretch it comes nearest at 0.30 eV, where ε is −70 + 150i across c and 38 + 70i along c."]}, "run_times": {"this_property": ["r²SCAN single point with independent-particle optics (8 atoms, 400 k-points, 84 empty bands, k·p interpolation between the k-points): 10 min on 4 vCPUs (AMD EPYC)."]}}